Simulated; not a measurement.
{"film": "amorphous ZrO₂", "guest": "Hf", "charge": "+4", "method": "Plane-wave PAW DFT in our DFT code, at Γ, in fixed periodic cells with one added atom of the guest. Many starts were proposed by a learned potential, and r²SCAN found every structure here, with a cutoff of 330 eV, coarse grids and a held total spin. Energies are single points at those structures, with a free spin and the program's search for lower electronic states, in r²SCAN, r²SCAN+rVV10 and PBEsol at 570 eV, and in HSE06 and DD-PBE0 at 510 eV. (The cutoffs are smooth, and the program's warnings quote their upper ends, 10% higher.) Another method may prefer another site, spin or path than r²SCAN's. DD-PBE0 is PBE0 with 1/ε∞ of exact exchange, here 0.22. A full shell with a wide gap was tested for a magnetic state only in r²SCAN. There is no spin–orbit coupling, and no thermal or zero-point term. A cell's highest filled and lowest empty Kohn–Sham levels are given where they lie at the guest, shifted for its images, which can put them outside the gap.", "cells": "The film is modelled by 6 periodic cells, with no surface, which were chosen from 12 for a low energy and a wide gap. First the learned potential PET-MAD-S 1.6 quenched them from the melt at a median rate of about 70 K/ps, with springs to keep hot anions from pairing. r²SCAN, in an earlier build of our DFT code, then aged each by keeping whichever of over 100 local disturbances lowered it, and r²SCAN+rVV10 relaxed it to zero stress. This record uses 3 of them.", "check_against_measurements": "This film and charge haven't been checked. In the method's main check, which it missed, singly charged ions' barriers in SiO₂ and As₂Se₃ were about a quarter too low. Six looser comparisons were from 56% too low to 31% too high, and four disputed or doubtful measurements were missed by factors of 2 to 9.", "known_errors": "Cells' barriers scatter by a median 21% of their mean. A missed chain leaves a barrier too high, and a missed site too low. Searched twice as hard from another seed, 11 barriers under 2.8 eV moved by a mean of 7% (37% at worst). Higher ones are usually too high: 11 moved by a mean of 12% (39% at worst), mostly downwards. The RPA, at r²SCAN's structures, differed from 113 full shells' barriers by a mean of 4%, and VASP's r²SCAN from 14 barriers by 1%. In cells four times as large, 9 barriers at charge +1 moved by a mean of 1.4%, and 3 other saddles weren't found again. Real films have rarer and deeper traps, and other defects, than a few small cells do.", "film_alone": {"atoms_in_a_cell": {"O": 72, "Zr": 36}, "density_g_per_cm3": 5.51, "r²SCAN_permittivity_at_Γ_as_a_median_of_three_cells": {"static": 21.48, "optical": 4.61}, "gap_at_Γ_eV": {"r²SCAN": 4.1, "r²SCAN+rVV10": 4.09, "PBEsol": 3.59, "HSE06": 5.17, "DD-PBE0": 5.66}}, "definitions": "A cell's barrier is the highest top on the lowest chain of hops found that takes the guest from its lowest site to a site at least 10 Å away, and counts from the lowest site. The search, in r²SCAN, pulled the guest from the low sites in many directions, ran elastic bands between some of them, converged the saddles that mattered, and relaxed to both sides of each. The other methods were run only at the first site and r²SCAN's one or two highest tops, so they can miss their own highest. It's that atom's own barrier, with no field and no other defect. The charge is the whole cell's, and the barrier has no correction for its images. The film's strain energy is that of its atoms as they stand, with the guest taken away, over the untouched film. Its lasting change compares the last site with the first, each emptied and relaxed. Two of the film's atoms count as bonded up to 0.33 Å over their covalent radii's sum, unless both are Si, Ge, B or P and they share two or more N, O or C neighbours. A bond is listed as broken or made only if their distance also changes by over 0.5 Å, and a metal's contacts with metals, Si or Ge aren't listed.", "this_charge's_mean_energy_over_the_stablest_at_mid-gap_eV": {"r²SCAN": 0.0, "HSE06": 0.0}, "methods_spread_percent_of_r²SCAN's": 11, "methods_agree_on_the_cells'_order": false, "rates": {"about": "log₁₀ of the rate a second of such a move, from each method's mean barrier, with an assumed prefactor of 10¹³ a second, no field, and the film and the charge unchanged. An error of 0.2 eV is 1.5 powers of ten at 400 °C.", "100 °C": {"r²SCAN": -47.2, "r²SCAN+rVV10": -47.1, "PBEsol": -41.3, "HSE06": -48.0, "DD-PBE0": -47.8, "r²SCAN's_slowest_and_fastest_cells": [-58.5, -41.0]}, "400 °C": {"r²SCAN": -20.4, "r²SCAN+rVV10": -20.3, "PBEsol": -17.1, "HSE06": -20.8, "DD-PBE0": -20.7, "r²SCAN's_slowest_and_fastest_cells": [-26.6, -17.0]}}, "by_cell": {"cell 1": {"search": "11 paths that a learned potential proposed, 187 pulls and 16 bands met 141 sites and 42 converged saddles, in 10,298 force calls, of which the last 4,909 gained little or nothing.", "r²SCAN": {"lowest_site": {"film's_bonds_changed": {"broken": {"Zr–O": 7}, "made": {"Zr–O": 7}}, "neighbours_Å": "O 2.01, O 2.05, O 2.07, O 2.10, O 2.13, O 2.23", "guest's_Bader_charge_e": 2.67, "cell's_moment_μB": 0, "film's_strain_energy_eV": 7.24, "atoms_within_3.6_Å_of_the_guest_xyz": "O 1.83 0.49 -0.67; O 0.45 1.35 1.47; O -0.18 -1.80 -1.00; O -0.47 0.68 -1.93; O -2.03 0.37 0.51; O 0.87 -1.39 1.52; Zr -0.81 -1.17 -2.83; Zr 1.24 -3.02 -0.16; Zr -1.54 1.49 2.48; Zr 1.70 0.14 2.84; Zr 1.72 1.04 -2.68; Zr 2.42 2.46 0.22; O -2.31 -2.23 1.36"}, "highest_top": {"distance_from_the_lowest_site_Å": 6.2, "film's_bonds_changed_since_then": {"broken": {"Zr–O": 8}, "made": {"Zr–O": 8}}, "neighbours_Å": "O 1.99, O 2.04, O 2.06, O 2.08, O 2.13, O 2.78", "guest's_Bader_charge_e": 2.63, "cell's_moment_μB": 0, "film's_strain_energy_eV": 7.89, "atoms_within_3.6_Å_of_the_guest_xyz": "O 1.87 0.69 0.03; O -1.52 -0.86 -1.05; O 0.88 -1.67 -0.82; O -0.60 1.65 -1.10; O -0.45 -1.49 1.45; O 0.25 2.04 1.88; Zr 2.70 -1.34 0.08; O -2.31 1.70 0.98; Zr -1.40 -2.78 0.02; Zr -2.97 0.67 -0.66; O 1.28 0.69 -2.78; O -3.01 -0.88 1.16; Zr -0.90 3.20 0.45; Zr 1.57 2.55 -1.83; O -0.02 0.08 3.53; Zr 2.37 1.98 1.80; Zr -1.82 -0.81 2.97"}, "hops": [{"top_eV": 1.42, "top_is": "the highest point of a pull or a band, as no saddle converged", "neighbours_at_the_top_Å": "O 2.06, O 2.06, O 2.08, O 2.15, O 2.19, O 2.23, O 2.81", "next_site_eV": 0.75, "neighbours_there_Å": "O 1.99, O 2.02, O 2.05, O 2.06, O 2.17, O 2.33, O 2.88", "guest_moves_Å": 1.7, "film's_largest_move_Å": 1.1, "lesser_sites_passed": 3}, {"top_eV": 3.56, "neighbours_at_the_top_Å": "O 1.92, O 1.96, O 1.99, O 2.20, O 2.35, O 2.68", "next_site_eV": 0.93, "neighbours_there_Å": "O 2.01, O 2.03, O 2.12, O 2.13, O 2.16, O 2.17, O 2.56", "guest_moves_Å": 3.6, "film's_largest_move_Å": 1.8, "lesser_sites_passed": 5}, {"top_eV": 4.0, "neighbours_at_the_top_Å": "O 1.99, O 2.04, O 2.06, O 2.08, O 2.13, O 2.78", "next_site_eV": 2.41, "neighbours_there_Å": "O 1.92, O 1.97, O 2.01, O 2.04, O 2.49", "guest_moves_Å": 4.5, "film's_largest_move_Å": 2.6, "lesser_sites_passed": 6}, {"top_eV": 3.24, "neighbours_at_the_top_Å": "O 1.96, O 2.01, O 2.05, O 2.11, O 2.30, O 2.31", "next_site_eV": 2.3, "neighbours_there_Å": "O 1.98, O 2.00, O 2.00, O 2.09, O 2.23, O 2.37, O 2.39", "guest_moves_Å": 1.7, "film's_largest_move_Å": 2.3, "lesser_sites_passed": 2}, {"top_eV": 2.9, "neighbours_at_the_top_Å": "O 1.96, O 1.97, O 2.03, O 2.03, O 2.15, O 2.39, O 2.88", "next_site_eV": 2.24, "neighbours_there_Å": "O 1.95, O 1.98, O 2.04, O 2.05, O 2.19, O 2.28", "guest_moves_Å": 0.3, "film's_largest_move_Å": 1.9, "lesser_sites_passed": 2}, {"top_eV": 2.97, "neighbours_at_the_top_Å": "O 1.94, O 1.96, O 2.00, O 2.01, O 2.42, O 2.46", "next_site_eV": 0.51, "neighbours_there_Å": "O 1.96, O 2.00, O 2.07, O 2.09, O 2.15, O 2.21", "guest_moves_Å": 2.6, "film's_largest_move_Å": 1.0}], "film's_bonds_changed_at_the_end": {"broken": {"Zr–O": 13}, "made": {"Zr–O": 14}}, "lasting_change_in_the_film_eV": 1.25}}, "cell 2": {"search": "3 paths that a learned potential proposed, 268 pulls and 17 bands met 178 sites and 39 converged saddles, in 15,551 force calls, of which the last 5,666 gained little or nothing.", "r²SCAN": {"lowest_site": {"film's_bonds_changed": {"broken": {"Zr–O": 4}, "made": {"Zr–O": 5}}, "neighbours_Å": "O 1.95, O 2.05, O 2.10, O 2.12, O 2.18, O 2.24", "guest's_Bader_charge_e": 2.72, "cell's_moment_μB": 0, "film's_strain_energy_eV": 6.58, "atoms_within_3.6_Å_of_the_guest_xyz": "O -1.43 -0.11 -1.33; O 0.75 1.68 -0.92; O 1.26 -1.55 -0.63; O 0.82 0.98 1.69; O -0.73 -1.72 1.12; O -1.67 1.25 0.81; Zr 1.24 2.93 0.61; Zr -2.47 1.84 -1.23; Zr 0.36 -3.32 0.38; Zr -0.97 1.51 2.85"}, "highest_top": {"distance_from_the_lowest_site_Å": 5.0, "film's_bonds_changed_since_then": {"broken": {"Zr–O": 17}, "made": {"Zr–O": 18}}, "neighbours_Å": "O 1.94, O 2.02, O 2.03, O 2.05, O 2.05, O 2.79", "guest's_Bader_charge_e": 2.56, "cell's_moment_μB": 0, "highest_filled_level": {"over_the_film's_valence_edge_eV": -0.32, "share_on_the_guest": 0.0}, "film's_strain_energy_eV": 9.05, "atoms_within_3.6_Å_of_the_guest_xyz": "O -1.34 0.70 -1.20; O -0.92 0.20 1.79; O 1.77 -0.57 -0.82; O 0.79 1.89 -0.08; O -0.15 -2.01 0.42; O -0.43 -1.59 -2.26; Zr 0.06 -1.73 2.49; Zr -2.31 -1.20 -1.60; Zr 2.76 1.32 -0.75; Zr -0.18 2.34 -2.12; Zr 1.45 -2.66 -0.94; O -3.22 -0.61 0.33; Zr -2.91 1.21 1.31; O -2.00 2.87 0.40; O 1.76 -0.76 2.97"}, "hops": [{"top_eV": 2.22, "neighbours_at_the_top_Å": "O 1.96, O 2.01, O 2.09, O 2.19, O 2.20, O 2.23, O 2.92", "next_site_eV": 1.7, "neighbours_there_Å": "O 1.96, O 1.97, O 2.05, O 2.07, O 2.08, O 2.45", "guest_moves_Å": 2.4, "film's_largest_move_Å": 1.2, "lesser_sites_passed": 1}, {"top_eV": 2.38, "neighbours_at_the_top_Å": "O 2.00, O 2.00, O 2.05, O 2.07, O 2.12, O 2.28", "next_site_eV": 1.16, "neighbours_there_Å": "O 1.94, O 2.05, O 2.08, O 2.13, O 2.25, O 2.26", "guest_moves_Å": 0.8, "film's_largest_move_Å": 2.0, "lesser_sites_passed": 3}, {"top_eV": 5.29, "neighbours_at_the_top_Å": "O 1.94, O 2.02, O 2.03, O 2.05, O 2.05, O 2.79", "next_site_eV": 4.41, "neighbours_there_Å": "O 2.03, O 2.07, O 2.10, O 2.13, O 2.17, O 2.22, O 2.36", "guest_moves_Å": 4.5, "film's_largest_move_Å": 1.1, "lesser_sites_passed": 4}, {"top_eV": 4.87, "neighbours_at_the_top_Å": "O 1.95, O 2.01, O 2.02, O 2.06, O 2.10, O 2.76", "next_site_eV": 2.43, "neighbours_there_Å": "O 2.04, O 2.08, O 2.11, O 2.16, O 2.18, O 2.19, O 2.21", "guest_moves_Å": 1.7, "film's_largest_move_Å": 1.2, "lesser_sites_passed": 1}, {"top_eV": 4.52, "neighbours_at_the_top_Å": "O 2.01, O 2.01, O 2.04, O 2.06, O 2.08, O 2.90", "next_site_eV": 1.94, "neighbours_there_Å": "O 1.94, O 2.01, O 2.02, O 2.09, O 2.17, O 2.94", "guest_moves_Å": 4.8, "film's_largest_move_Å": 1.5, "lesser_sites_passed": 6}, {"top_eV": 4.21, "neighbours_at_the_top_Å": "O 1.98, O 2.04, O 2.07, O 2.09, O 2.50, O 2.82, O 2.87", "next_site_eV": 3.04, "neighbours_there_Å": "O 1.99, O 2.04, O 2.16, O 2.21, O 2.22, O 2.28, O 2.99", "guest_moves_Å": 2.6, "film's_largest_move_Å": 1.2, "lesser_sites_passed": 1}], "film's_bonds_changed_at_the_end": {"broken": {"Zr–O": 25}, "made": {"Zr–O": 25}}, "lasting_change_in_the_film_eV": 1.76}}, "cell 3": {"search": "11 paths that a learned potential proposed, 187 pulls and 9 bands met 148 sites and 58 converged saddles, in 10,787 force calls, of which the last 4,838 gained little or nothing.", "r²SCAN": {"first_site": {"film's_bonds_changed": {"broken": {"Zr–O": 12}, "made": {"Zr–O": 11}}, "neighbours_Å": "O 2.01, O 2.02, O 2.07, O 2.13, O 2.16, O 2.16", "guest's_Bader_charge_e": 2.69, "cell's_moment_μB": 0, "film's_strain_energy_eV": 6.55, "atoms_within_3.6_Å_of_the_guest_xyz": "O 1.02 0.00 1.73; O 1.47 -1.18 -0.72; O -0.51 -0.16 -2.00; O -0.89 -1.73 0.87; O 0.29 2.05 -0.62; O -1.54 0.82 1.27; Zr -1.56 1.82 -1.83; Zr 0.52 -2.08 -2.38; Zr -0.18 1.28 3.03; Zr 0.68 -2.02 2.65; Zr -2.65 -0.82 2.07; O -3.18 0.58 -1.31"}, "highest_top": {"distance_from_the_lowest_site_Å": 7.0, "film's_bonds_changed_since_then": {"broken": {"Zr–O": 1}, "made": {"Zr–O": 5}}, "neighbours_Å": "O 1.99, O 2.01, O 2.02, O 2.07, O 2.09, O 2.26", "guest's_Bader_charge_e": 2.59, "cell's_moment_μB": 0, "film's_strain_energy_eV": 9.49, "atoms_within_3.6_Å_of_the_guest_xyz": "O 0.46 1.14 1.57; O -0.58 1.61 -1.05; O -0.04 -1.83 -0.86; O -1.80 -0.06 1.02; O 2.08 0.22 -0.02; O 0.18 -1.55 1.64; Zr 1.34 2.47 0.07; Zr -1.90 -2.17 0.79; Zr 1.69 -2.41 0.54; O 1.03 0.14 -2.87; Zr -1.13 1.74 2.56; O -2.91 -1.37 -0.83; Zr -0.13 -1.55 -3.04; O -0.42 3.44 0.77"}, "hops": [{"top_eV": 2.69, "neighbours_at_the_top_Å": "O 1.93, O 2.02, O 2.05, O 2.07, O 2.24, O 2.87", "next_site_eV": 1.59, "neighbours_there_Å": "O 1.97, O 1.99, O 2.02, O 2.06, O 2.11", "guest_moves_Å": 3.4, "film's_largest_move_Å": 0.5, "lesser_sites_passed": 1}, {"top_eV": 3.36, "neighbours_at_the_top_Å": "O 1.98, O 1.98, O 1.98, O 2.04, O 2.76, O 2.89", "next_site_eV": 2.45, "neighbours_there_Å": "O 2.01, O 2.03, O 2.04, O 2.04, O 2.17, O 2.22", "guest_moves_Å": 2.0, "film's_largest_move_Å": 0.6, "lesser_sites_passed": 1}, {"top_eV": 4.09, "neighbours_at_the_top_Å": "O 1.99, O 2.01, O 2.02, O 2.07, O 2.09, O 2.26", "next_site_eV": 2.44, "neighbours_there_Å": "O 2.01, O 2.02, O 2.04, O 2.11, O 2.13, O 2.22", "guest_moves_Å": 2.7, "film's_largest_move_Å": 2.4, "lesser_sites_passed": 1}, {"top_eV": 3.31, "top_is": "the highest point of a pull or a band, as no saddle converged", "neighbours_at_the_top_Å": "O 1.95, O 2.03, O 2.12, O 2.21, O 2.23, O 2.40, O 2.98", "next_site_eV": 0.95, "neighbours_there_Å": "O 2.01, O 2.02, O 2.09, O 2.15, O 2.20, O 2.22", "guest_moves_Å": 1.5, "film's_largest_move_Å": 1.4}, {"top_eV": 2.22, "top_is": "the highest point of a pull or a band, as no saddle converged", "neighbours_at_the_top_Å": "O 1.93, O 1.94, O 2.02, O 2.05", "next_site_eV": 1.3, "neighbours_there_Å": "O 1.96, O 1.99, O 2.08, O 2.14, O 2.17, O 2.38", "guest_moves_Å": 1.9, "film's_largest_move_Å": 1.0, "lesser_sites_passed": 1}, {"top_eV": 2.16, "neighbours_at_the_top_Å": "O 1.97, O 1.97, O 1.98, O 2.11, O 2.64, O 2.98", "next_site_eV": 1.04, "neighbours_there_Å": "O 1.95, O 2.02, O 2.05, O 2.05, O 2.11, O 2.76", "guest_moves_Å": 1.7, "film's_largest_move_Å": 0.4}], "film's_bonds_changed_at_the_end": {"broken": {"Zr–O": 10}, "made": {"Zr–O": 10}}, "lasting_change_in_the_film_eV": 1.38}}}, "doubts": ["Some of these results are doubtful; see the notes after them."], "notes_on_the_results": {"doubts": ["In cell 1 the guest leaves the film damaged, so a lower way probably exists, which may be a collective one.", "In cell 2 the guest leaves the film damaged, so a lower way probably exists, which may be a collective one.", "In cell 3 the guest leaves the film damaged, so a lower way probably exists, which may be a collective one."]}, "run_times": ["further relaxations at one charge, in r²SCAN at the searches' cutoff, in our DFT code, 3 runs (109 atoms): 53 to 79 s each on one H100.", "a stretch of the search for hops, in r²SCAN at the searches' cutoff, in our DFT code, 10 runs (109 atoms): 328 to 1,402 s each on one H100.", "searches for saddles and their ends with a learned potential, and not DFT, 8 runs (109 atoms): 457 to 849 s each on one shared H100.", "saddles from proposed paths, in r²SCAN at the searches' cutoff, in our DFT code, 4 runs (109 atoms): 93 to 298 s each on one H100.", "bands that could complete a lower chain, in r²SCAN at the searches' cutoff, in our DFT code, 5 runs (109 atoms): 18 to 70 s each on one H100.", "single points in r²SCAN, with the search for lower states, in our DFT code, 13 runs (108 to 109 atoms): 156 to 727 s each on 8 vCPUs (AMD EPYC 9755).", "single points in r²SCAN, then r²SCAN+rVV10, then PBEsol, with the search for lower states, in our DFT code, 6 runs (109 atoms): 133 to 240 s each on 8 vCPUs (AMD EPYC 9755).", "single points in HSE06, then DD-PBE0, with the search for lower states, in our DFT code, 6 runs (109 atoms): 16 to 30 s each on one H100.", "relaxations of the film with the guest taken out, in r²SCAN at the searches' cutoff, in our DFT code, 4 runs (108 atoms): 210 to 432 s each on 4 vCPUs (AMD EPYC 9755)."]}